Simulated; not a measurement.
{"formula": "Ba2Ag4InGa3", "space_group": "P-4m2", "property": "relaxed structure and formation energy", "method": {"name": "r²SCAN", "program": "dft", "known_error": "On alloys and other crystals with few anions or none in our tests, it missed measured formation enthalpies by 0.05 eV per atom and volumes by 1.5% on average. Its competing phases and elements may have used any of our builds. Put on one zero, their energies agreed within 0.13 meV per atom in nine of ten, but about one magnetic run in fifty ended in another state."}, "notes": ["A learned potential took the relaxation's first steps, and DFT finished it. No distortion of lower symmetry was looked for, except any that an order of spins or orbitals brings, so the crystal may be unstable against one.", "The hull is built from a list of measured and predicted phases of these elements, in the same method. Most of those were relaxed by a learned potential and then loosely by DFT, which in a few left the potential's cell as it was.", "In our tests the cohesive energies of 22 transition metals missed by 0.4 eV per atom on average, and a compound carries its elements' errors in proportion.", "The states at the Fermi level are averaged over about 0.1 eV.", "A label such as Ag1 counts that element's sites, in the structure's order.", "The formation energy is relative to bcc Ba, fcc Ag, tetragonal In and α-Ga.", "Our list of phases has no other structure of this formula, so none was compared."], "values": {"formation_energy_eV_per_atom": -0.309, "energy_above_hull_meV_per_atom": 56, "cohesive_energy_eV_per_atom": 2.96, "band_gap_eV": 0.0, "states_at_fermi_level_per_eV_per_atom": 0.61, "unenhanced_sommerfeld_coefficient_mJ_per_K2_per_mol_of_atoms": 1.44, "density_g_per_cm3": 7.04, "volume_Å3_per_atom": 24.31, "magnetic_order": "none", "dimensions_of_bonding": 3, "is_polar": false, "nearest_neighbours_Å": {"Ag–Ga": 2.66, "Ag–In": 2.81, "Ba–Ag": 3.55}, "neighbours": {"Ba": "8 Ag (4 at 3.55 and 4 at 3.57 Å), 6 Ga (4 at 3.64 and 2 at 3.65 Å) and 2 In at 3.65 Å", "Ag1 and Ag2": "4 Ga at 2.66 Å, 4 Ag at 3.35 Å and 4 Ba at 3.55 Å", "Ag3": "3 Ga (1 at 2.69 and 2 at 2.81 Å), 2 In at 2.81 Å and 4 Ba at 3.57 Å", "In": "4 Ag at 2.81 Å, 4 Ga at 3.35 Å and 4 Ba at 3.65 Å [distorted cuboctahedron]", "Ga1": "4 Ag at 2.81 Å, 4 In at 3.35 Å and 4 Ba at 3.65 Å [distorted cuboctahedron]", "Ga2": "5 Ag (4 at 2.66 and 1 at 2.69 Å) and 4 Ba at 3.64 Å"}, "lowest_mixture_of_other_formulas": [{"formula": "BaAgGa3", "space_group": "Cmcm", "share_of_atoms": 0.5, "formation_energy_eV_per_atom": -0.433, "structure_is_by_analogy": true}, {"formula": "BaAg5", "space_group": "P6/mmm", "share_of_atoms": 0.24, "formation_energy_eV_per_atom": -0.164, "structure_is_from": "the Materials Project"}, {"formula": "BaAg5In", "space_group": "Pnma", "share_of_atoms": 0.14, "formation_energy_eV_per_atom": -0.213, "structure_is_from": "Alexandria"}, {"formula": "BaIn2", "space_group": "Imma", "share_of_atoms": 0.12, "formation_energy_eV_per_atom": -0.655, "structure_is_from": "the Materials Project"}], "energy_above_that_mixture_meV_per_atom": 56}, "structure": {"cell": {"a": 4.732, "c": 10.859}, "sites": [["Ba", "2g", 0, 0.5, 0.2441], ["Ag", "1a", 0, 0, 0], ["Ag", "1b", 0.5, 0.5, 0], ["Ag", "2g", 0, 0.5, 0.6402], ["In", "1c", 0.5, 0.5, 0.5], ["Ga", "1d", 0, 0, 0.5], ["Ga", "2g", 0, 0.5, 0.8876]], "relaxed_in": "r²SCAN", "before_relaxation": {"source": "a calculated one from the Alexandria database", "space_group": "P-4m2", "cell": {"a": 4.722, "c": 11.216}, "sites": [["Ba", "2g", 0, 0.5, 0.2436], ["Ag", "1a", 0, 0, 0], ["Ag", "1b", 0.5, 0.5, 0], ["Ag", "2g", 0, 0.5, 0.6414], ["In", "1c", 0.5, 0.5, 0.5], ["Ga", "1d", 0, 0, 0.5], ["Ga", "2g", 0, 0.5, 0.8829]]}}, "notes_on_the_results": {"notes": ["No lower state came from starting with parallel spins."]}, "run_times": {"relaxation_and_ground_state": ["The learned potential PET-MAD, first guess at the structure, which DFT may not use (10 atoms): 9 s on 4 vCPUs (Intel Xeon).", "r²SCAN single point, 5 runs (10 atoms): from 10 s (128 k-points, light settings) to 32 s (384 k-points) on 4 vCPUs (AMD EPYC), summing to 1.9 min.", "r²SCAN relaxation (10 atoms, 192 k-points, 6 steps): 26 s on 16 vCPUs (AMD EPYC).", "r²SCAN single point with band energies (10 atoms, 196 k-points, bands at 93 k-points): 16 s on 16 vCPUs (AMD EPYC).", "Together these used 19 vCPU-minutes."]}}